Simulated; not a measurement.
{"formula": "Ba2In7Ga", "space_group": "P-4m2", "property": "relaxed structure and formation energy", "method": {"name": "r²SCAN", "program": "dft", "known_error": "On alloys and other crystals with few anions or none in our tests, it missed measured formation enthalpies by 0.05 eV per atom and volumes by 1.5% on average. Its competing phases and elements may have used any of our builds. Put on one zero, their energies agreed within 0.13 meV per atom in nine of ten, but about one magnetic run in fifty ended in another state."}, "notes": ["A learned potential took the relaxation's first steps, and DFT finished it. No distortion of lower symmetry was looked for, except any that an order of spins or orbitals brings, so the crystal may be unstable against one.", "The hull is built from a list of measured and predicted phases of these elements, in the same method. Most of those were relaxed by a learned potential and then loosely by DFT, which in a few left the potential's cell as it was.", "The states at the Fermi level are averaged over about 0.1 eV.", "A label such as In1 counts that element's sites, in the structure's order.", "The formation energy is relative to bcc Ba, tetragonal In and α-Ga.", "Our list of phases has no other structure of this formula, so none was compared."], "structure": {"cell": {"a": 4.977, "c": 11.895}, "sites": [["Ba", "2g", 0, 0.5, 0.2581], ["In", "1a", 0, 0, 0], ["In", "1b", 0.5, 0.5, 0], ["In", "1c", 0.5, 0.5, 0.5], ["In", "2g", 0, 0.5, 0.6243], ["In", "2g", 0, 0.5, 0.8629], ["Ga", "1d", 0, 0, 0.5]], "relaxed_in": "r²SCAN", "before_relaxation": {"source": "a calculated one from the Alexandria database", "space_group": "P-4m2", "cell": {"a": 5.052, "c": 11.93}, "sites": [["Ba", "2g", 0, 0.5, 0.2584], ["In", "1a", 0, 0, 0], ["In", "1b", 0.5, 0.5, 0], ["In", "1c", 0.5, 0.5, 0.5], ["In", "2g", 0, 0.5, 0.6227], ["In", "2g", 0, 0.5, 0.8639], ["Ga", "1d", 0, 0, 0.5]]}}, "values": {"formation_energy_eV_per_atom": -0.496, "energy_above_hull_meV_per_atom": 16, "cohesive_energy_eV_per_atom": 2.87, "band_gap_eV": 0.0, "states_at_fermi_level_per_eV_per_atom": 0.28, "unenhanced_sommerfeld_coefficient_mJ_per_K2_per_mol_of_atoms": 0.66, "density_g_per_cm3": 6.47, "volume_Å3_per_atom": 29.47, "magnetic_order": "none", "dimensions_of_bonding": 3, "is_polar": false, "nearest_neighbours_Å": {"In–In": 2.84, "In–Ga": 2.89, "Ba–In": 3.79}, "neighbours": {"Ba": "14 In (4 at 3.79, 6 at 3.80 and 4 at 3.95 Å) and 2 Ga at 3.80 Å", "In1 and In2": "8 In (4 at 2.98 and 4 at 3.52 Å) and 4 Ba at 3.95 Å [distorted cuboctahedron]", "In3": "4 In at 2.89 Å, 4 Ga at 3.52 Å and 4 Ba at 3.80 Å", "In4": "3 In (1 at 2.84 and 2 at 2.89 Å), 2 Ga at 2.89 Å and 4 Ba at 3.79 Å", "In5": "5 In (1 at 2.84 and 4 at 2.98 Å) and 4 Ba at 3.80 Å", "Ga": "8 In (4 at 2.89 and 4 at 3.52 Å) and 4 Ba at 3.80 Å [distorted cuboctahedron]"}, "lowest_mixture_of_other_formulas": [{"formula": "BaIn4", "space_group": "I4/mmm", "share_of_atoms": 0.875, "formation_energy_eV_per_atom": -0.513, "structure_is_from": "the Materials Project"}, {"formula": "BaGa4", "space_group": "I4/mmm", "share_of_atoms": 0.125, "formation_energy_eV_per_atom": -0.509, "structure_is_from": "the Materials Project"}], "energy_above_that_mixture_meV_per_atom": 16}, "notes_on_the_results": {"notes": ["The relaxed crystal is itself among the listed phases, one from Alexandria.", "No moments survive from a start with parallel spins.", "Its electrons could fill whole bands, but these overlap the next by at least 0.84 eV."]}, "run_times": {"relaxation_and_ground_state": ["The learned potential PET-MAD, first guess at the structure, which DFT may not use (10 atoms): 11 s on 4 vCPUs (AMD EPYC).", "r²SCAN single point, 4 runs (10 atoms): from 9 s (100 k-points, light settings) to 20 s (294 k-points) on 4 vCPUs (AMD EPYC), summing to 63 s.", "r²SCAN relaxation (10 atoms, 128 k-points, 4 steps): 15 s on 16 vCPUs (AMD EPYC).", "r²SCAN single point with band energies (10 atoms, 144 k-points, bands at 102 k-points): 15 s on 16 vCPUs (AMD EPYC).", "Together these used 13 vCPU-minutes."]}}